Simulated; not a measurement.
{"formula": "LiBaScBr6", "space_group": "P-31c", "property": "effective masses", "method": {"name": "r²SCAN+rVV10 without spin–orbit coupling or phonons, as the bare bands' conductivity masses, averaged over each edge's carriers at 300 K", "program": "The DFT code and BoltzTraP2 26.3.1"}, "notes": ["A carrier's mass is the harmonic mean over directions.", "The distance to the next band is the least at one k-point, among the states within 0.1 eV of the edge.", "Coordinates of k are in the reciprocal axes of the conventional cell.", "The remaining notes are on the crystal's structure and ground state.", "The gap of a halide in r²SCAN+rVV10 is typically 25 to 35% too narrow, by our tests."], "caution": "Some of these results are doubtful; see the notes after them.", "structure": {"cell": {"a": 6.969, "c": 13.656}, "sites": [["Li", "2c", "1/3", "2/3", 0.25], ["Ba", "2b", 0, 0, 0], ["Sc", "2d", "2/3", "1/3", 0.25], ["Br", "12i", 0.0067, 0.3755, 0.6378]], "relaxed_in": "r²SCAN+rVV10", "starting_structure": "a calculated one from the Alexandria database"}, "values": {"electron_mass_mₑ": 15, "electron_masses_by_direction_mₑ": {"in the ab plane": 16, "along c": 12}, "electron_density_of_states_mass_mₑ": 18, "effective_density_of_conduction_states_at_300_K_per_cm3": 2e+21, "conduction_bottom_at": "Γ", "distance_to_the_next_conduction_band_eV": 0.0, "hole_mass_mₑ": 5.1, "hole_masses_by_direction_mₑ": {"in the ab plane": 7.6, "along c": 3.1}, "hole_density_of_states_mass_mₑ": 13, "effective_density_of_valence_states_at_300_K_per_cm3": 1.2e+21, "valence_top_at": "near k = (0.28, 0.06, 0)", "distance_to_the_next_valence_band_eV": 0.0}, "ground_state": {"method": "r²SCAN+rVV10", "program": "dft", "energy_above_hull_meV_per_atom": 50, "magnetic_order": "none"}, "notes_on_the_results": {"notes": ["HSE06 puts the conduction bottom at M, so the electrons' masses may differ from these.", "With spin–orbit coupling the valence top is at Γ, so the holes' masses may differ from these."], "on_the_method": {"known_error": "We have no test on bands as narrow as its electrons' and holes', whose masses depend strongly on the functional, and whose real carriers often hop as small polarons."}}, "run_times": {"this_property": ["r²SCAN+rVV10 single point with band energies, 5 runs (18 atoms, 32 k-points): from 7 s (bands at 17 k-points) to 48 s (bands at 320 k-points) on 16 vCPUs (Intel Xeon), summing to 2.2 min.", "r²SCAN+rVV10 single point with band energies (18 atoms, 32 k-points, bands at 1 k-point): 22 s on 4 vCPUs (Intel Xeon).", "BoltzTraP2, band interpolation and Boltzmann transport (18 atoms, 17 bands, 332 irreducible k-points): 4 s on 4 vCPUs (Intel Xeon).", "Together these used 36 vCPU-minutes."]}}